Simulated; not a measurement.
{"formula": "CaTi4S8", "space_group": "R-3m", "property": "Bader charges", "method": {"name": "r²SCAN, with Bader's analysis of the density", "program": "our DFT code", "known_error": "In our tests on over 100 crystals, our DFT code's and VASP's mean charges of an element differed by 0.01 e in the median, and by about 0.3 e at most, in perchlorates, where our DFT code's match a calculation with all the electrons."}, "notes": ["Sites are numbered by element in the order of the structure's list, and are given only where an element's atoms differ by 0.05 e or more.", "A Bader charge is not an oxidation state: in a salt it's usually smaller, and in an alloy it also counts how the atoms share the space.", "Our own script averages the atoms' charges, and gives any maximum of the density on a bond between two like atoms of a non-metal or metalloid to those atoms.", "Electrons between the atoms, as in an electride, count as an atom's unless the density has a maximum there.", "The remaining notes are on the crystal's structure and ground state.", "Without a U, r²SCAN can turn an insulating sulfide or selenide with moments into a metal, as r²SCAN did GaV₄S₈ in our tests, though most such metals had no gap in HSE06 either."], "caution": "The crystal's structure or ground state is in some doubt; see the notes after the results.", "structure": {"cell": {"a": 7.248, "c": 17.287}, "sites": [["Ca", "3a", 0, 0, 0], ["Ti", "3b", 0, 0, 0.5], ["Ti", "9e", 0.5, 0, 0], ["S", "6c", 0, 0, 0.2573], ["S", "18h", 0.1548, 0.8452, 0.5833]], "relaxed_in": "r²SCAN", "starting_structure": "a calculated one from the Alexandria database"}, "values": {"mean_charges_e": {"Ca": 1.47, "Ti": 1.82, "S": -1.09}, "charges_of_unlike_sites_e": {"S1": -1.01, "S2": -1.12}, "mean_basin_volumes_Å3": {"Ca": 11.9, "Ti": 9.3, "S": 26.6}}, "ground_state": {"method": "r²SCAN", "program": "our DFT code", "energy_above_hull_meV_per_atom": 56, "magnetic_order": "ferromagnetic", "kind_of_order_is_decided_in_this_method": false}, "notes_on_the_results": {"notes": ["The remaining notes are on the crystal's structure and ground state.", "The crystal lies 56 meV per atom above another structure of this formula, one from the Materials Project in space group R-3m too but with its atoms arranged differently.", "The magnetic order is undecided, since the lowest states are too close to rank with confidence. DFT often gives a metal weak moments that the real one lacks, so this one's may not be real."]}, "run_times": {"this_property": ["Our DFT code, r²SCAN single point with Bader charges (13 atoms, 484 k-points, spin-polarised): 21 s on 16 vCPUs (AMD EPYC)."]}}